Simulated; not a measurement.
{"formula": "In4GaBr5", "space_group": "I4/m", "property": "effective masses", "method": {"name": "r²SCAN+rVV10 without spin–orbit coupling or phonons, as the bare bands' conductivity masses, averaged over each edge's carriers at 300 K", "program": "The DFT code and BoltzTraP2 26.3.1", "known_error": "In our tests against HSE06 with spin–orbit coupling, r²SCAN's mean masses were 8% off for the electrons of 12 semiconductors and 13% off for the holes of nine, which were mostly too light."}, "notes": ["A carrier's mass is the harmonic mean over directions.", "The distance to the next band is the least at one k-point, among the states within 0.1 eV of the edge.", "Spin–orbit coupling on its heavy atoms can change the masses markedly.", "Coordinates of k are in the reciprocal axes of the conventional cell.", "The remaining notes are on the crystal's structure and ground state.", "The gap of a halide in r²SCAN+rVV10 is typically 25 to 35% too narrow, by our tests."], "values": {"electron_mass_mₑ": 0.42, "electron_masses_by_direction_mₑ": {"in the ab plane": 0.33, "along c": 0.94}, "electron_density_of_states_mass_mₑ": 1.2, "effective_density_of_conduction_states_at_300_K_per_cm3": 3.5e+19, "conduction_bottom_at": "zone-boundary point k = (0.5, 0, 0.5)", "distance_to_the_next_conduction_band_eV": 0.72, "hole_mass_mₑ": 0.4, "hole_masses_by_direction_mₑ": {"in the ab plane": 0.39, "along c": 0.43}, "hole_density_of_states_mass_mₑ": 0.97, "effective_density_of_valence_states_at_300_K_per_cm3": 2.4e+19, "valence_top_at": "zone-boundary point k = (0.5, 0, 0.5)", "distance_to_the_next_valence_band_eV": 0.6}, "structure": {"cell": {"a": 10.279, "c": 6.372}, "sites": [["In", "8h", 0.1912, 0.4091, 0], ["Ga", "2a", 0, 0, 0], ["Br", "2b", 0, 0, 0.5], ["Br", "8h", 0.1211, 0.7311, 0]], "relaxed_in": "r²SCAN+rVV10", "starting_structure": "a calculated one from the Alexandria database"}, "ground_state": {"method": "r²SCAN+rVV10", "program": "dft", "energy_above_hull_meV_per_atom": 100, "magnetic_order": "none"}, "notes_on_the_results": {"notes": ["The remaining notes are on the crystal's structure and ground state.", "The crystal's relaxation began in space group I4 with 10 atoms in the primitive cell, and ended within 0.03 Å of the higher symmetry of space group I4/m."]}, "run_times": {"this_property": ["r²SCAN+rVV10 single point with band energies (10 atoms, 32 k-points, bands at 28 k-points): 24 s on 4 vCPUs (Intel Xeon).", "r²SCAN+rVV10 single point with band energies, 5 runs (10 atoms, 32 k-points): from 13 s (bands at 127 k-points) to 34 s (bands at 320 k-points) on 16 vCPUs (Intel Xeon), summing to 2.0 min.", "BoltzTraP2, band interpolation and Boltzmann transport (10 atoms, 2 bands, 656 irreducible k-points): 12 s on 4 vCPUs (Intel Xeon).", "Together these used 34 vCPU-minutes."]}}